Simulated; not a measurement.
{"formula": "Sr2NpO5(OH)", "space_group": "P1", "property": "refractive index and optical absorption", "method": {"name": "r²SCAN by independent particles, moved to HSE06's gap, without excitons, local fields, phonons or spin–orbit coupling", "program": "dft", "known_error": "In our tests on 54 crystals with direct gaps over 1.2 eV, it missed the refractive index measured below the gap by 3% on average, while Abbe numbers were about a quarter too high, and absorption near the edge was often only half the measured."}, "notes": ["The onsets share the error of HSE06's gap. In our three tests on gaps that end in an empty f level, HSE06 without spin–orbit coupling lay 0 to 1.1 eV above the measured optical gap.", "Coordinates of k are in the reciprocal axes of the conventional cell.", "The remaining notes are on the crystal's structure and ground state.", "Where empty 5f levels set the gap, that in r²SCAN can be far narrower than a hybrid functional's, and we haven't tested it against measurement.", "With spin–orbit coupling a gap in r²SCAN is usually too narrow, so it needn't be nearer the real one than the gap without."], "caution": "Some of these results are doubtful; see the notes after them.", "structure": {"cell": {"a": 4.736, "b": 6.139, "c": 6.278, "alpha": 106.01, "beta": 106.05, "gamma": 112}, "sites": [["Sr", "1a", 0, 0, 0], ["Sr", "1a", 0.1212, 0.4147, 0.6512], ["Np", "1a", 0.5611, 0.6912, 0.3125], ["O", "1a", 0.015, 0.9482, 0.3873], ["O", "1a", 0.1232, 0.4652, 0.2736], ["O", "1a", 0.4119, 0.8122, 0.0564], ["O", "1a", 0.4512, 0.3837, 0.0179], ["O", "1a", 0.6436, 0.0335, 0.633], ["O", "1a", 0.7257, 0.6002, 0.5895], ["H", "1a", 0.4255, 0.0278, 0.5912]], "relaxed_in": "r²SCAN", "starting_structure": "a calculated one from the Alexandria database"}, "values": {"refractive_index_at_long_wavelengths": 1.96, "electronic_permittivity": 3.84, "refractive_index_at_589_nm": 2.02, "refractive_index_at_589_nm_by_polarisation": {"at 32° from a": 1.93, "at 51° from b": 2.06, "at 33° from c": 2.07}, "birefringence_at_long_wavelengths": 0.138, "birefringence_at_589_nm": 0.142, "abbe_number": 18, "onset_of_direct_absorption_at_1_per_μm_eV": 3.14, "onset_above_band_gap_eV": 0.06, "onset_of_direct_absorption_at_10_per_μm_eV": 3.87, "direct_absorption_at_589_nm_per_μm": 0, "efficiency_of_an_ideal_solar_cell_0.5_μm_thick_by_direct_absorption_percent": 2.6}, "ground_state": {"method": "r²SCAN", "program": "dft", "energy_above_hull_meV_per_atom": 76, "magnetic_order": "none"}, "notes_on_the_results": {"notes": ["Every transition is moved up by 1.64 eV, which makes the least direct gap 3.11 eV, as in HSE06. The band gap in HSE06 is 3.09 eV, and without phonons nothing is absorbed between the two.", "The transition across r²SCAN's least direct gap, at the zone-boundary point k = (0.5, 0, 0), is forbidden or nearly so: its Kane energy 2|p|²/m is under 0.01 eV. No transition at that point up to 3.0 eV higher has a mean Kane energy of 1 eV.", "Some polarisation reaches 1 per μm at 3.13 eV, and at 3.67 eV all of them do, a spread of 0.54 eV. The first polarisation lies at 37° from b and the last at 37° from c, 77° apart. In between, the strongest absorption falls back to 0.51 per μm, at 3.56 eV.", "Up to 10 eV, the mean ε₂, smoothed by 0.1 eV, has 7 peaks, of which the lowest in energy and the most prominent are 0.30 at 3.3 eV, 3.1 at 4.7 eV, 3.7 at 7.4 eV and 4.2 at 9.5 eV.", "Sunlight (AM1.5G) offers 1.4 mA/cm² above the band gap of 3.09 eV, of which a film 500 nm thick on a mirror, with no reflection at its front, absorbs 1.0. With only the radiative loss of a perfect absorber with that gap, a film's efficiency would be 2.6%. That is as uncertain as the absorption near the edge.", "The shift exceeds the gap that it corrects, so the strength of the absorption near the edge is uncertain. With an empty 5f shell, the real absorption can begin far under HSE06's gap. UO₃'s begins about 1 eV under it (Wei et al., Chem. Sci. 16, 6744, 2025), and uranyl salts absorb from 2.5 eV (Skrodzki et al., Sci. Rep. 8, 11629, 2018), though our HSE06 gives UO₂F₂ a gap of 5.0 eV. If p, d or f levels of Np form a band edge, spin–orbit coupling mixes them, which can brighten a weak or forbidden transition, though not one that parity forbids, and can shrink the spread between polarisations. r²SCAN misplaces the f levels of Np, so the transitions from or to them are unreliable.", "Spin–orbit coupling, which is left out, narrows the least direct gap by 0.33 eV, and may move the onsets by as much. A solar cell's efficiency could be far from this one."]}, "run_times": {"this_property": ["HSE06 single point with band energies (10 atoms, 112 k-points, bands at 5 k-points): 3.5 min on 16 vCPUs (Intel Xeon).", "r²SCAN single point with independent-particle optics, 2 runs (10 atoms, 120 k-points): 47 s (1 k-point for the optics, 36 empty bands) and 9.1 min (54 empty bands, k·p interpolation between the k-points) on 4 vCPUs (Intel Xeon).", "Together these used 95 vCPU-minutes."]}}